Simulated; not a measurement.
{"formula": "LiYGe2O6", "space_group": "C2/c", "property": "orbital make-up of the electronic states", "method": {"name": "r²SCAN, with Löwdin's projections of the states", "program": "our DFT code", "known_error": "In our tests on 61 crystals, our DFT code and VASP agreed within 0.05 eV on a centre and 1 point on a share nine times in ten, but another choice of orbitals often changes a share by 10 to 60% of itself, and typically moves a centre by 0.1 eV, or by 0.3 for an early metal's d and 0.7 for a metal's p."}, "notes": ["Our DFT code projects the states on free atoms' orbitals, made orthogonal by Löwdin's method, and our own script averages over energy, so counts and shares are approximate.", "A shell's centre is the mean energy of the middle 80% of its filled states, over all its element's atoms, and its marks are the means around their 10% and 90% points. Its count includes its share of the bonds, so a formally empty shell has one too.", "What a shell has below the lowest energy that is counted, as in the 2s bands of N, O and F, is left out, so its count can be short.", "Energies are from the valence-band top, and states are counted down to −12 eV, or −17 for Ge 4s. A shell may have gaps between its marks, so its centre is a mean and needn't be a level. Weight in a distant band can pull a mark far out, and the centre too.", "The shares of the highest filled and the lowest empty state are means over any states that are degenerate with them. Those within 0.3 eV can differ, since a flatter band nearby can outweigh that state.", "The d shell of Y is wide enough to take in part of the neighbours' states, so its weight in the filled states can be too high.", "The remaining notes are on the crystal's structure and ground state.", "The gap in r²SCAN is typically 20 to 30% too narrow, by our tests."], "caution": "Some of these results are doubtful; see the notes after them.", "values": {"filled_shells": {"Y 4d": {"electrons_per_atom": 1.1, "centre_eV": -2.36, "lower_mark_eV": -4.5, "upper_mark_eV": -0.7}, "Ge 4s": {"electrons_per_atom": 0.5, "centre_eV": -6.85, "lower_mark_eV": -9.6, "upper_mark_eV": -4.7}, "Ge 4p": {"electrons_per_atom": 1.0, "centre_eV": -3.59, "lower_mark_eV": -5.3, "upper_mark_eV": -1.8}, "O 2p": {"electrons_per_atom": 5.0, "centre_eV": -1.82, "lower_mark_eV": -4.9, "upper_mark_eV": -0.4}}, "shares_within_0.3_eV_of_the_valence_band_top_percent": {"O 2p": 96, "Y 4d": 1, "Ge 4p": 1, "the rest": 2}, "shares_within_0.3_eV_of_the_conduction_band_bottom_percent": {"Ge 4s": 28, "O 2p": 13, "Ge 4p": 3, "Y 4d": 1, "the rest": 56}, "shares_of_the_highest_filled_state_percent": {"O 2p": 98, "Y 4d": 1, "the rest": 2}, "shares_of_the_lowest_empty_state_percent": {"Ge 4s": 27, "O 2p": 11, "Ge 4p": 2, "Y 4d": 1, "the rest": 60}}, "structure": {"cell": {"a": 10.124, "b": 9.638, "c": 5.657, "beta": 110.3}, "sites": [["Li", "4e", 0, 0.2271, 0.25], ["Y", "4e", 0, 0.8862, 0.25], ["Ge", "8f", 0.1936, 0.4164, 0.7091], ["O", "8f", 0.1193, 0.2577, 0.6025], ["O", "8f", 0.1209, 0.0787, 0.1643], ["O", "8f", 0.1388, 0.4584, 0.9671]], "relaxed_in": "r²SCAN", "starting_structure": "a calculated one from the Alexandria database"}, "ground_state": {"method": "r²SCAN", "program": "our DFT code", "energy_above_hull_meV_per_atom": 43, "magnetic_order": "none"}, "notes_on_the_results": {"notes": ["The rest of the states lies in shells that aren't named, such as most elements' outer s, or in no orbital, as between the atoms. At the conduction-band bottom it is so large that the named shells are a poor description. Most metals' empty p shells aren't projected on, so their neighbours' counts and shares take in part of that weight."]}, "run_times": {"this_property": ["Our DFT code, r²SCAN single point with density of states (20 atoms, 80 k-points, 704-point k-mesh for the density of states): 42 s on 16 vCPUs (Intel Xeon)."]}}